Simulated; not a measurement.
{"formula": "Pt2GeO6", "space_group": "C2/m", "property": "relaxed structure and formation energy", "method": {"name": "r²SCAN+rVV10", "program": "our DFT code", "known_error": "On layered crystals in our tests, it missed measured formation enthalpies by 0.08 eV per atom and volumes by 1.9% on average. Its competing phases and elements may have used one too. Put on one zero, their energies agreed within 0.13 meV per atom in nine of ten, but about one magnetic run in fifty ended in another state."}, "notes": ["A learned potential took the relaxation's first steps, and DFT finished it. No distortion of lower symmetry was looked for, except any that an order of spins or orbitals brings, so the crystal may be unstable against one.", "The values with spin–orbit coupling rest on a further run, with no atom moved. All the others leave it out. In our tests on six compounds, our DFT code and VASP differed by 0.01 eV per atom on average in the coupling's effect on the formation energy.", "The hull is built from a list of measured and predicted phases of these elements, in the same method. Most of those were relaxed by a learned potential and then loosely by DFT, which in a few left the potential's cell as it was.", "In our tests the cohesive energies of 22 transition metals missed by 0.4 eV per atom on average, and a compound carries its elements' errors in proportion.", "A label such as O1 counts that element's sites, in the structure's order.", "The formation energy is relative to fcc Pt, diamond Ge and O₂ molecules.", "Our list of phases has no other structure of this formula, so none was compared.", "In our tests on compounds of Rh, Ir, Pd, Pt or Au with oxygen or a halogen, the gap in r²SCAN+rVV10 was typically 30 to 50% narrower than HSE06's, which may itself be too wide."], "structure": {"cell": {"a": 12.246, "b": 3.026, "c": 5.577, "beta": 95.34}, "sites": [["Pt", "4i", 0.3368, 0, 0.6712], ["Ge", "2a", 0, 0, 0], ["O", "4i", 0.1535, 0, 0.089], ["O", "4i", 0.1731, 0, 0.568], ["O", "4i", 0.4984, 0, 0.7755]], "relaxed_in": "r²SCAN+rVV10", "before_relaxation": {"source": "a calculated one from the Alexandria database", "space_group": "C2/m", "cell": {"a": 13.274, "b": 3.076, "c": 6.144, "beta": 102.6}, "sites": [["Pt", "4i", 0.3367, 0, 0.6712], ["Ge", "2a", 0, 0, 0], ["O", "4i", 0.1486, 0, 0.1053], ["O", "4i", 0.1788, 0, 0.5528], ["O", "4i", 0.4926, 0, 0.7888]]}}, "values": {"formation_energy_eV_per_atom": -0.975, "energy_above_hull_meV_per_atom": 107, "cohesive_energy_eV_per_atom": 4.69, "band_gap_eV": 1.88, "gap_is_direct": false, "least_direct_gap_eV": 2.24, "density_g_per_cm3": 9.02, "volume_Å3_per_atom": 11.43, "magnetic_order": "none", "formation_energy_with_spin_orbit_eV_per_atom": -0.992, "band_gap_with_spin_orbit_eV": 1.91, "least_direct_gap_with_spin_orbit_eV": 2.26, "dimensions_of_bonding": 2, "is_polar": false, "nearest_neighbours_Å": {"Ge–O": 1.9, "Pt–O": 2.01}, "neighbours": {"Pt": "6 O (3 at 2.01, 2 at 2.02 and 1 at 2.03 Å) [PtO₆ octahedron, angles 79 to 101°]", "Ge": "6 O (2 at 1.90 and 4 at 1.96 Å) [GeO₆ octahedron, angles 79 to 101°]", "O1": "1 Ge at 1.90 Å and 2 Pt at 2.02 Å", "O2": "3 Pt (2 at 2.01 and 1 at 2.03 Å)", "O3": "2 Ge at 1.96 Å and 1 Pt at 2.01 Å"}, "shortest_distances_of_other_pairs_Å": {"Pt–Ge": 2.99, "Pt–Pt": 3.03, "Ge–Ge": 3.03}, "lowest_mixture_of_other_formulas": [{"formula": "PtO2", "space_group": "Pnnm", "share_of_atoms": 0.667, "formation_energy_eV_per_atom": -0.671, "structure_is_from": "the Materials Project"}, {"formula": "GeO2", "space_group": "P4_2/mnm", "share_of_atoms": 0.333, "formation_energy_eV_per_atom": -1.903, "structure_is_from": "the Materials Project"}], "energy_above_that_mixture_meV_per_atom": 107}, "notes_on_the_results": {"notes": ["Through its 6 O, Pt shares edges with 4 Pt and 2 Ge. Through its 6 O, Ge shares edges with 4 Pt and 2 Ge.", "The strongest bonds, judged by their lengths, form layers, and the shortest contact between those is O–O at 2.94 Å.", "No moments survive from a start with parallel spins.", "The band gap is indirect, from the zone-boundary point k = (1, 0, 0) to Γ. The least direct gap lies at a point near k = (0.25, 0, 0.03). Here k is in the reciprocal axes of the conventional cell."]}, "run_times": {"relaxation_and_ground_state": ["The learned potential PET-MAD, first guess at the structure, which DFT may not use (9 atoms): 12 s on 4 vCPUs (Intel Xeon).", "Our DFT code, r²SCAN+rVV10 single point, 2 runs (9 atoms): 8 s (60 k-points) and 10 s (96 k-points, spin-polarised) on 4 vCPUs (AMD EPYC).", "Our DFT code, r²SCAN+rVV10 relaxation, 2 runs (9 atoms): 7 s (384 k-points, 2 steps) and 10 s (96 k-points, 10 steps) on 16 vCPUs (AMD EPYC).", "Our DFT code, r²SCAN+rVV10 single point with band energies (9 atoms, 96 k-points, bands at 182 k-points): 7 s on 16 vCPUs (AMD EPYC).", "Our DFT code, r²SCAN+rVV10 single point with band energies (9 atoms, 96 k-points, bands at 21 k-points): 8 s on 4 vCPUs (AMD EPYC).", "Our DFT code, r²SCAN+rVV10+SOC single point with band energies (9 atoms, 60 k-points, bands at 13 k-points): 7 s on 16 vCPUs (AMD EPYC).", "Together these used 11 vCPU-minutes."]}}